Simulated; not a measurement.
{"material": "amorphous Zn₄₈Sn₃₅Ga₁₇ oxide", "nominal_atomic_percent": {"Ga": 6.98, "O": 58.93, "Sn": 14.37, "Zn": 19.71}, "how_its_cells_were_made": "The learned potential PET-MAD-S 1.6 cooled 6 melts of about 100 atoms (starting temperature 3300 to 3700 K) at 73 to 82 K/ps, with its pressure corrected to DFT's, to 45% of their starting temperature, and then to 300 K in a few ps. VASP, in r²SCAN+rVV10 without spin, then relaxed each glass's atoms and volume at 0 K. Springs kept the hot anions from pairing. So fast a quench leaves more disorder than a real glass has, and the composition may really crystallise or unmix.", "cell": "Number 2 of 6. One cell's values scatter about the glass's.", "atoms_in_the_cell": {"Ga": 8, "O": 60, "Sn": 14, "Zn": 20}, "structure": {"method": "A learned potential's quench, last relaxed in r²SCAN+rVV10 by our DFT code.", "cubic_cell_side_angstrom": 10.734, "positions_angstrom": {"Ga": [[6.78, 4.97, 1.04], [9.76, 4.2, 1.54], [0.57, 0.2, 8.55], [5.65, 7.36, 5.55], [8.0, 6.46, 3.7], [2.1, 10.61, 2.09], [0.11, 6.94, 0.6], [0.58, 2.48, 3.41]], "O": [[5.06, 0.34, 9.03], [0.51, 4.14, 8.77], [6.56, 2.72, 7.12], [1.24, 4.2, 3.33], [2.39, 9.41, 5.87], [6.42, 6.03, 2.77], [7.55, 2.38, 9.98], [5.68, 9.11, 1.77], [4.08, 4.13, 3.01], [3.29, 2.64, 9.2], [8.14, 1.84, 5.18], [6.49, 6.77, 0.16], [2.27, 6.33, 4.14], [7.3, 0.04, 7.17], [1.51, 1.49, 7.53], [5.42, 2.43, 4.4], [7.54, 7.44, 5.29], [5.32, 8.29, 7.05], [9.48, 10.31, 4.3], [10.25, 4.49, 5.6], [1.13, 1.92, 5.04], [8.37, 4.92, 7.93], [0.99, 1.34, 2.06], [2.43, 7.17, 7.04], [4.66, 8.17, 4.15], [8.4, 8.2, 2.84], [0.54, 7.25, 2.36], [9.63, 2.88, 2.86], [2.31, 9.96, 8.55], [8.46, 0.61, 1.62], [2.76, 3.35, 0.94], [8.5, 4.88, 0.31], [7.58, 4.79, 4.89], [10.49, 7.67, 4.87], [8.03, 7.81, 8.3], [4.16, 0.85, 6.34], [9.7, 0.03, 9.53], [10.23, 2.84, 0.17], [6.98, 9.62, 10.16], [4.28, 8.3, 9.72], [10.45, 9.94, 7.15], [9.2, 7.61, 0.08], [0.16, 9.73, 1.23], [1.54, 9.54, 3.48], [5.36, 4.54, 10.67], [3.6, 6.57, 1.34], [5.05, 5.62, 5.37], [9.4, 5.54, 2.97], [10.61, 6.87, 7.46], [9.65, 2.36, 7.29], [3.47, 0.54, 3.3], [1.2, 1.08, 10.15], [0.67, 5.11, 0.86], [1.16, 7.37, 9.87], [3.11, 5.41, 9.36], [6.42, 10.52, 4.44], [6.79, 3.5, 2.2], [2.1, 4.53, 6.78], [5.2, 1.3, 0.99], [3.14, 9.98, 0.73]], "Sn": [[0.76, 8.39, 6.49], [10.39, 8.94, 3.05], [3.38, 0.99, 8.16], [0.7, 3.14, 6.66], [10.2, 0.81, 0.62], [4.56, 6.36, 10.25], [5.87, 4.31, 3.94], [2.55, 5.01, 2.06], [6.15, 1.22, 5.81], [1.49, 5.91, 8.34], [5.1, 10.09, 0.09], [1.48, 3.08, 10.19], [0.28, 5.8, 4.14], [8.27, 3.59, 6.35]], "Zn": [[2.72, 8.23, 4.24], [3.57, 8.71, 7.53], [5.02, 7.37, 2.4], [6.95, 1.31, 8.64], [3.21, 5.54, 5.68], [8.08, 6.37, 9.65], [8.94, 3.57, 9.39], [9.16, 0.48, 6.33], [4.37, 2.16, 2.7], [8.59, 1.27, 3.42], [7.12, 1.91, 1.04], [7.52, 8.44, 1.01], [2.35, 8.79, 10.22], [6.62, 9.16, 8.17], [9.02, 9.03, 9.45], [4.97, 10.05, 3.36], [2.53, 0.5, 5.11], [4.54, 2.84, 10.64], [8.72, 6.65, 6.94], [7.82, 9.27, 4.47]]}}, "density": {"method": "The volume that VASP's r²SCAN+rVV10 gave after the learned potential's quench.", "known_error": "It was 4% from the measured density (root mean square) in 45 oxide glasses and dense films.", "g_per_cm3": 6.03}, "thermal_conductivity": {"method": "Calculated by the harmonic theory of Allen and Feldman, in r²SCAN+rVV10 without spin, by our plane-wave PAW DFT code. That relaxed the cell's atoms again at its volume, to 0.003 eV/Å, and found its force constants by perturbation theory, at 500 eV and Γ. They were interpolated to 4×4×4 wavevectors, with the long-ranged forces of the Born charges. A mode's diffusivity sums its couplings to the others by the heat flux, and we gave that sum's delta function a Gaussian's standard deviation of 1 meV, which is four spacings of the lower half of the modes. The modes have Bose–Einstein statistics, and the structure is frozen at every temperature. Anharmonicity, the long free paths of sound waves, any electrons' heat and a film's interfaces are left out.", "known_error": "It usually reads low, and it failed its check on films. For about 55 bulk oxide glasses at room temperature, it gave a median 0.8 of the measured value, and 0.65 to 1.1 for eight in ten. About a quarter of those were measured as diffusivities, which we multiplied by our own heat capacities. For 19 oxide and nitride films the median was 0.8 too, but that range was 0.5 to 1.6, and it predicted the changes between one laboratory's films no better than assuming none. In–Zn and In–Ga–Zn oxides read 0.45 to 0.75, and no oxide of Hf or Zr could be checked. Other temperatures are nearly unchecked, and the cold values can be much lower still, as Si₃N₄'s was at 100 K.", "cautions": ["Some of these results are doubtful; see the notes after them."], "at_300_k_w_per_m_k": 0.841, "along_x_y_and_z_at_300_k_w_per_m_k": [0.806, 0.864, 0.854], "by_temperature_w_per_m_k": {"100 K": 0.476, "150 K": 0.623, "200 K": 0.723, "250 K": 0.793, "300 K": 0.841, "400 K": 0.9, "500 K": 0.933, "600 K": 0.952}, "notes_on_the_results": {"cautions": ["In this cell, the Bragg reflections are near or over our limit for a glass, so there may be some crystalline order."]}}, "dielectric_response": {"method": "Perturbation theory in r²SCAN+rVV10 by our DFT code, on a shifted 2×2×2 mesh, with the ions' part from the harmonic modes at Γ. One soft mode can dominate that part in a cell.", "known_error": "These weren't themselves checked against measurements. In 356 oxide cells both constants were a median 2% above those of a method in VASP, whose static constant erred by about 25% against measured oxides. That one was 1.6 to 1.8 times too high for five of nine films with much La or Zr, and only 0.4 to 0.6 of the four highest measured constants, those of Nb₂O₅, SrTa₂O₆, LaLuO₃ and a bismuth borate.", "electronic_dielectric_constant": 4.14, "static_dielectric_constant": 14.8, "mean_born_charges_e": {"Ga": 2.96, "O": -2.05, "Sn": 3.99, "Zn": 2.19}}, "run_times": ["r²SCAN+rVV10 relaxation, perturbation theory with a field and Allen–Feldman sums in our DFT code (102 atoms): 777 s on 16 vCPUs (AMD EPYC)."]}